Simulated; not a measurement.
{"formula": "Sc4NS2", "space_group": "Cmmm", "property": "electric field gradients and quadrupole couplings", "method": {"name": "r²SCAN", "program": "dft", "known_error": "In our tests on 74 crystals, 83 quadrupole couplings of various elements lay typically 10% from the measured ones, and within 25% four times in five, though small ones can be far off."}, "notes": ["The gradients are for atoms at rest. Vzz is the tensor's principal value of largest size. A coupling is the size of eQVzz/h, for the isotope's tabulated quadrupole moment Q (Stone, IAEA, INDC(NDS)-0833, 2021). A site's number counts its element's sites in the structure's order."], "caution": "Some of these results are doubtful; see the notes after them.", "values": {"sites": {"Sc1": {"Vzz_1e21_V_per_m2": -1.89, "asymmetry": 0.56, "Vzz_axis": "along b (towards a neighbouring S)", "isotope": "45Sc", "quadrupole_coupling_size_MHz": 10.0, "highest_NQR_line_MHz": 2.08}, "Sc2": {"Vzz_1e21_V_per_m2": -1.24, "asymmetry": 0.49, "Vzz_axis": "along b (towards a neighbouring N)", "isotope": "45Sc", "quadrupole_coupling_size_MHz": 6.58, "highest_NQR_line_MHz": 1.37}, "N": {"Vzz_1e21_V_per_m2": -1.18, "asymmetry": 0.52, "isotope": "14N", "quadrupole_coupling_size_MHz": 0.583, "highest_NQR_line_MHz": 0.513}, "S": {"Vzz_1e21_V_per_m2": 0.42, "asymmetry": 0.06, "isotope": "33S", "quadrupole_coupling_size_MHz": 0.71, "highest_NQR_line_MHz": 0.355}}}, "structure": {"cell": {"a": 7.158, "b": 9.961, "c": 3.492}, "sites": [["Sc", "4g", 0.2849, 0, 0], ["Sc", "4j", 0, 0.2774, 0.5], ["N", "2c", 0.5, 0, 0.5], ["S", "4e", 0.25, 0.25, 0]], "relaxed_in": "r²SCAN", "starting_structure": "a calculated one from the Alexandria database"}, "ground_state": {"method": "r²SCAN", "program": "dft", "energy_above_hull_meV_per_atom": 89, "magnetic_order": "none"}, "notes_on_the_results": {"notes": ["At N and S, a coarser mesh of k-points may change the gradient by up to a quarter, or by 0.04 × 10²¹ V/m² where it is small."]}, "run_times": {"this_property": ["r²SCAN single point with electric field gradients, 2 runs (7 atoms): 11 s (1,458 k-points) and 17 s (3,072 k-points) on 16 vCPUs (Intel Xeon)."]}}